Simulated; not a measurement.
{"formula": "Y2CBi", "space_group": "R-3m", "property": "plasma frequency and Fermi velocity", "method": {"name": "r²SCAN", "program": "The DFT code and BoltzTraP2 26.3.1", "known_error": "In our tests on 28 metals, its plasma frequencies missed the measured ones by 13% in the median and were mostly too high, most of all in the magnets Fe and FeSn, at 1.7 and 2.6 times the measured."}, "notes": ["BoltzTraP2 interpolated the bands from 4446 irreducible k-points. The sums over the Fermi surface are at 300 K, without spin–orbit coupling. The plasma frequency is Drude's, unscreened. All electrons are taken to have one mean free path λ, which isn't calculated. Correlations that make electrons heavier are left out."], "structure": {"cell": {"a": 3.697, "c": 23.132}, "sites": [["Y", "6c", 0, 0, 0.2764], ["C", "3a", 0, 0, 0], ["Bi", "3b", 0, 0, 0.5]], "relaxed_in": "r²SCAN", "starting_structure": "a calculated one from the Alexandria database"}, "values": {"plasma_frequency_eV": 4.14, "rms_fermi_velocity_1e5_m_per_s": 7.27, "resistivity_times_mean_free_path_1e-16_ohm_m2": 24.6, "lowest_plasma_frequency_eV": 1.2, "highest_plasma_frequency_eV": 5.0, "resistivity_times_mean_free_path_along_best_axis_1e-16_ohm_m2": 17.5, "resistivity_times_mean_free_path_along_worst_axis_1e-16_ohm_m2": 134}, "ground_state": {"method": "r²SCAN", "program": "dft", "energy_above_hull_meV_per_atom": 67, "magnetic_order": "none"}, "notes_on_the_results": {"notes": ["The plasma frequency is 5.00 eV in the ab plane and 1.20 along c, with a root mean square of 4.14. On their own k-mesh, these sums have 0.28 states per eV and atom at the Fermi level.", "The resistivity times λ is 17.5 × 10⁻¹⁶ Ω m² in the ab plane and 134 along c, with a harmonic mean of 24.6."]}, "run_times": {"this_property": ["r²SCAN single point with band energies, 6 runs (4 atoms, 578 k-points): from 9 s (bands at 88 k-points) to 16 s (bands at 320 k-points) on 4 vCPUs (AMD EPYC), summing to 87 s.", "r²SCAN single point with band energies, 4 runs (4 atoms, 578 k-points): from 9 s (bands at 598 k-points) to 11 s (bands at 2,223 k-points) on 16 vCPUs (AMD EPYC), summing to 40 s.", "BoltzTraP2, band interpolation and Boltzmann transport, 4 runs (4 atoms, 3 bands): from 7 s (88 irreducible k-points) to 18 s (1,572 irreducible k-points) on 4 vCPUs (AMD EPYC), summing to 40 s.", "BoltzTraP2, band interpolation and Boltzmann transport (4 atoms, 3 bands, 4,446 irreducible k-points): 82 s on 32 vCPUs (AMD EPYC).", "Together these used 63 vCPU-minutes."]}}